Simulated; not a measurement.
{"subject": "Segregation of Ta to the coincidence interface of Cu(111) with Ru(0001)", "series": ["Guests at the coincidence interface of Cu(111) with Ru(0001), in which the guest changes", "Ta at the interfaces of Cu (fcc), in which the other material or the faces that meet changes"], "method": "Plane-wave PAW r²SCAN, at a cutoff of 450 eV, with no spin–orbit coupling, zero-point energy or entropy. The periodic cell has 139 sites and one guest for every 0.72 nm² of the interface, 9.1 Å from its images. Its size is fixed, and its second interface, whose atoms are held, is 14.7 Å away across the Cu. The learned potential PET-MAD proposed forms at the interface from 25 starts. r²SCAN relaxed 7 of those forms, mostly the likeliest to be lowest. The perfect crystal, in a cell of 108 sites, was searched likewise. The starts had the guest both on sites and in holes, and an atom that it replaces goes to the perfect crystal. A guest beside a vacancy wasn't tried, and a large one may lie lower there. Nor was it tried on the sites of the Ru or inside that, where it may lie lower. Relaxations ran to 0.015 eV/Å, looser than the program's default, on 6 k-points with a Gaussian smearing of 0.25 eV. Each energy is a single point on 35 k-points, at a smearing of 0.15 eV, with a search for lower electronic states, extrapolated to no smearing. In those the program solves a few k-points and interpolates to the rest, which isn't its default, and the search's trials take a coarser mesh. The other cells' meshes are about as dense. The other methods are such single points on r²SCAN's lowest structures, scaled to their own volume of Cu: PBEsol (360 eV, lengths × 0.9964) and RPBE (360 eV, lengths × 1.0269). Neighbours are an element's atoms up to 1.25 times as far as its nearest. A segregation energy is a form's energy less that of the guest's lowest form in the perfect crystal, so a negative one means that the interface binds it. Whether the guest would dissolve or precipitate isn't tested.", "known_errors": "In our tests on 6 cases at interfaces, twice the area moved the lowest segregation energy by 0.04 eV on average (8% of the mean size, and at most 0.11 eV), and the change in the work of separation by 0.07 eV on average (8% of the mean size, and at most 0.18 eV). Harder searches on other potentials found a form over 0.05 eV lower, in the bulk or at the interface, in none of 20 random cases, and on the faces in 4 of 20. None of those tests had a compound wire or SiO2. ", "lab_check": "Too few measurements could be compared to pass or fail our segregation energies at interfaces. Against the only one, a loosely measured enthalpy at Al's interface with Al₂O₃, r²SCAN bound the guest too weakly, by 57% of the measured size.", "clean_interface": {"method": "r²SCAN", "surface_cells_of_wire_and_partner": [13, 12], "angle_between_their_shortest_lattice_vectors_deg": 16.1, "wire_strain_percent": 0, "partner_principal_strains_percent": [-2.7, -2.7], "wire_thickness_A": 14.7, "partner_thickness_A": 8.7, "wire_atoms_in_a_full_layer": 13, "wire_atoms_added_at_the_interface": 0, "wires_outer_layers": [{"atoms": 13, "spacing_from_the_partners_first_layer_A": 2.29}], "pairs_across_the_interface": {"Cu-Ru": {"shortest_A": 2.47, "within_3.34_A": {"pairs_per_nm2": 58.4, "mean_A": 2.85}}}, "work_of_separation_J_m2": 3.27, "work_of_parting_one_layer_within_the_wire_J_m2": 3.22, "found_by": "learned potentials' searches over translations and the number of the wire's atoms, with the lowest forms relaxed in r²SCAN. The orientation and termination were chosen, and the interface was kept sharp."}, "in_the_perfect_crystal": [{"form": "in place of Cu", "r²SCAN": {"site_without_the_guest": {"neighbours": "12 Cu at a mean 2.53 Å", "Voronoi_volume_A3": 11.4}, "guest_to_neighbours_A": {"Cu": [2.59, 2.59, 2.59, 2.59, 2.59, 2.59, 2.59, 2.59, 2.59, 2.59, 2.59, 2.59]}, "guest_Voronoi_volume_A3": 12.3, "largest_move_of_the_host_A": 0.06, "guest_Bader_charge_e": 1.18}}], "at_the_interface": [{"form": "in place of Cu, 1.1 Å from the plane", "such_places_per_nm2": 4.17, "r²SCAN": {"site_without_the_guest": {"neighbours": "9 Cu at a mean 2.54 Å and 3 Ru at a mean 2.73 Å", "Voronoi_volume_A3": 12.2}, "guest_to_neighbours_A": {"Ru": [2.49, 2.61, 2.68], "Cu": [2.53, 2.6, 2.63, 2.64, 2.64, 2.66, 2.7, 2.74, 2.75]}, "guest_Voronoi_volume_A3": 13.0, "largest_move_of_the_host_A": 0.24, "guest_Bader_charge_e": 1.24, "segregation_energy_eV": -1.28}}, {"form": "in place of Cu, 1.2 Å from the plane (the roomiest site)", "such_places_per_nm2": 4.17, "r²SCAN": {"site_without_the_guest": {"neighbours": "9 Cu at a mean 2.52 Å and 1 Ru at a mean 2.47 Å", "Voronoi_volume_A3": 12.2}, "guest_off_that_site_A": 0.31, "guest_to_neighbours_A": {"Ru": [2.36], "Cu": [2.59, 2.59, 2.61, 2.62, 2.62, 2.63, 2.67, 2.69, 2.69]}, "guest_Voronoi_volume_A3": 13.5, "largest_move_of_the_host_A": 0.28, "guest_Bader_charge_e": 1.27, "segregation_energy_eV": -1.24}}, {"form": "in place of Cu, 1.1 Å from the plane", "such_places_per_nm2": 4.17, "r²SCAN": {"site_without_the_guest": {"neighbours": "9 Cu at a mean 2.54 Å and 3 Ru at a mean 2.81 Å", "Voronoi_volume_A3": 12.2}, "guest_to_neighbours_A": {"Ru": [2.47, 2.57, 3.04], "Cu": [2.53, 2.54, 2.59, 2.65, 2.66, 2.66, 2.68, 2.71, 2.72]}, "guest_Voronoi_volume_A3": 12.9, "largest_move_of_the_host_A": 0.21, "guest_Bader_charge_e": 1.24, "segregation_energy_eV": -1.15}}, {"form": "in place of Cu, 1.1 Å from the plane", "such_places_per_nm2": 1.39, "r²SCAN": {"site_without_the_guest": {"neighbours": "9 Cu at a mean 2.54 Å and 3 Ru at a mean 2.68 Å", "Voronoi_volume_A3": 12.0}, "guest_to_neighbours_A": {"Cu": [2.57, 2.57, 2.57, 2.65, 2.65, 2.65, 2.68, 2.68, 2.69], "Ru": [2.58, 2.6, 2.6]}, "guest_Voronoi_volume_A3": 12.7, "largest_move_of_the_host_A": 0.12, "guest_Bader_charge_e": 1.22, "segregation_energy_eV": -1.13}}, {"form": "in place of Cu, 1.1 Å from the plane", "such_places_per_nm2": 4.17, "r²SCAN": {"site_without_the_guest": {"neighbours": "9 Cu at a mean 2.53 Å and 3 Ru at a mean 2.80 Å", "Voronoi_volume_A3": 12.2}, "guest_to_neighbours_A": {"Ru": [2.42, 2.7], "Cu": [2.52, 2.57, 2.59, 2.64, 2.66, 2.66, 2.66, 2.67, 2.73]}, "guest_Voronoi_volume_A3": 13.0, "largest_move_of_the_host_A": 0.23, "guest_Bader_charge_e": 1.24, "segregation_energy_eV": -1.09}}, {"form": "in place of Cu, 3.2 Å from the plane", "such_places_per_nm2": 4.17, "r²SCAN": {"site_without_the_guest": {"neighbours": "12 Cu at a mean 2.54 Å", "Voronoi_volume_A3": 11.5}, "guest_to_neighbours_A": {"Cu": [2.56, 2.58, 2.58, 2.58, 2.58, 2.59, 2.6, 2.61, 2.61, 2.61, 2.61, 2.62]}, "guest_Voronoi_volume_A3": 12.3, "largest_move_of_the_host_A": 0.08, "guest_Bader_charge_e": 1.19, "segregation_energy_eV": -0.31}}, {"form": "in place of Cu, 3.3 Å from the plane (the tightest site)", "such_places_per_nm2": 1.39, "r²SCAN": {"site_without_the_guest": {"neighbours": "12 Cu at a mean 2.52 Å", "Voronoi_volume_A3": 11.3}, "guest_to_neighbours_A": {"Cu": [2.57, 2.57, 2.58, 2.58, 2.58, 2.58, 2.58, 2.58, 2.59, 2.6, 2.6, 2.6]}, "guest_Voronoi_volume_A3": 12.2, "largest_move_of_the_host_A": 0.11, "guest_Bader_charge_e": 1.18, "segregation_energy_eV": -0.16}}], "lowest_form": {"segregation_energy_eV": {"r²SCAN": -1.28, "PBEsol": -1.18, "RPBE": -1.3}, "agreement": "The methods agree on the sign. In r²SCAN, PBEsol and RPBE the interface binds the guest. They span 0.12 eV, or 9% of the largest."}, "cohesion": {"method": "The cell is parted between its two materials by 13 Å of vacuum, with a dipole correction, and relaxed. The change in the work of separation is the guest's energy on the faces less that in its lowest form at the interface (Rice and Wang's measure), so a positive one strengthens it and a negative one embrittles it. This is ideal brittle parting, with no plasticity, and it matters only as far as the guest gathers there. r²SCAN relaxed 5 of the potential's forms on the faces. The two materials stay joined at the cell's second interface.", "lab_check": "This sort missed its lab check, of the sign of a guest's effect on adhesion. With the guest in the lowest form that counted on either face, r²SCAN (in some cases r²SCAN+rVV10) had the right sign in 12 of 13 cases where it lowers a measured adhesion, and in 6 of 11 where it raises one (3 of 11 before we found values on oxides' faces unsound, and stopped counting them). With the guest kept on the wire's face those were 9 of 13 and 9 of 11. Most of the measurements are loose, and a bare face can be far more reactive than a real one.", "doubts": ["Some of these results are doubtful; see the notes after them."], "with_the_guest_on_the_face_of_the_wire": {"form": "in place of Cu, 1.9 Å beneath the outermost plane of the face of Cu", "r²SCAN": {"site_without_the_guest": {"neighbours": "12 Cu at a mean 2.52 Å", "Voronoi_volume_A3": 11.4}, "guest_to_neighbours_A": {"Cu": [2.55, 2.55, 2.55, 2.58, 2.58, 2.58, 2.58, 2.58, 2.58, 2.66, 2.66, 2.66]}, "guest_Voronoi_volume_A3": 12.3, "largest_move_of_the_host_A": 0.19, "guest_Bader_charge_e": 1.2, "change_in_work_function_eV": -0.03, "segregation_energy_eV": -0.28}, "change_in_work_of_separation_eV_per_guest": {"r²SCAN": 1.0, "PBEsol": 0.92, "RPBE": 1.06}, "at_this_coverage": {"r²SCAN": {"J_m2": 0.22, "percent_of_the_clean_work": 6.8}}, "agreement": "The methods agree on the sign. In r²SCAN, PBEsol and RPBE it raises the work of this parting, which isn't the easiest. They span 0.14 eV, or 13% of the largest."}, "with_the_guest_on_the_face_of_the_other_material": {"form": "added, 1.9 Å beyond the outermost plane of the face of Ru", "r²SCAN": {"guest_to_neighbours_A": {"Ru": [2.38, 2.38, 2.38]}, "largest_move_of_the_host_A": 0.14, "guest_Bader_charge_e": 0.87, "change_in_work_function_eV": -1.16, "segregation_energy_eV": -0.57}, "change_in_work_of_separation_eV_per_guest": {"r²SCAN": 0.71, "PBEsol": 0.82, "RPBE": 0.78}, "at_this_coverage": {"r²SCAN": {"J_m2": 0.16, "percent_of_the_clean_work": 4.8}}, "agreement": "The methods agree on the sign. In r²SCAN, PBEsol and RPBE it raises the work of separation of the interface. They span 0.11 eV, or 13% of the largest."}, "notes_on_the_results": {"doubts": ["The clean Cu parts more easily within itself, so this isn't where the joint would break, and its own atoms may also gain by staying on the other face."]}}, "structure": {"about": "The lowest form at the interface, relaxed in r²SCAN, in Å, from the guest outwards. The interface is normal to z.", "cell": [[8.849, 2.189, 0.0], [-6.32, 6.568, 0.0], [0.0, 0.0, 23.36]], "atoms": "Ta 0.00 0.00 0.00; Ru -1.04 0.93 2.07; Cu 1.14 -2.25 -0.22; Cu 1.35 2.20 -0.31; Ru 1.57 0.19 2.08; Cu -2.62 0.15 -0.19; Cu -1.36 2.25 -0.20; Cu -1.39 -2.24 -0.21; Cu 2.65 0.09 -0.21; Ru -0.32 -1.69 2.05; Cu -0.08 -1.42 -2.30; Cu 1.23 0.77 -2.32; Cu -1.31 0.81 -2.29; Ru 0.89 2.75 2.07; Cu 2.45 -1.41 -2.24; Ru -2.88 -0.97 2.08; Cu -2.59 -1.36 -2.26; Cu -0.05 2.96 -2.29; Ru 2.22 -2.41 2.08; Ru 0.07 -0.21 4.21; Cu 3.72 -2.11 -0.15; Ru -1.61 3.47 2.08; Ru -3.50 1.59 2.10; Cu 1.19 -3.59 -2.34; Ru 3.43 1.96 2.09; Cu 3.76 0.80 -2.31; Cu -1.37 -3.59 -2.33; Cu -3.90 2.33 -0.26; Cu 2.49 2.98 -2.39; Cu -3.82 0.84 -2.34; Cu 1.19 -0.66 -4.35; Cu -2.57 3.01 -2.28; Cu -1.34 -0.64 -4.34; Ru 4.06 -0.58 2.07; Cu -0.06 1.54 -4.36; Ru -0.55 2.35 4.22; Ru 1.96 1.63 4.19; Ru -2.45 0.51 4.23; Ru -1.81 -2.02 4.21; Ru 2.60 -0.94 4.22; Cu -5.03 0.15 -0.33; Ru 0.72 -2.76 4.20; Cu 5.08 0.09 -0.18; Cu -0.08 -2.85 -4.38; Cu 2.47 1.53 -4.40; Cu -2.58 1.57 -4.37; Cu 4.99 -1.38 -2.24; Cu 3.71 -0.65 -4.34; Cu 2.46 -2.83 -4.35; Cu -2.62 -2.82 -4.34; Cu -3.86 -0.63 -4.36; Cu 1.19 3.74 -4.38; Ru -3.07 3.07 4.21; Ru 1.34 4.19 4.18; Ru 4.50 0.89 4.19; Cu -0.09 0.10 -6.41; Ru -0.96 0.89 6.37; Ru 1.56 0.16 6.36; Ru -0.35 -1.68 6.37; Ru -4.98 1.25 4.18; Cu 6.22 -2.26 -0.20; Ru -6.00 2.36 2.09; Cu -6.47 2.20 -0.34; Ru 5.14 -1.66 4.20; Cu 1.18 -2.10 -6.42; Cu 2.43 0.09 -6.42; Cu -1.36 -2.08 -6.41; Cu -2.61 0.11 -6.41; Cu -5.12 1.55 -4.40; Cu 1.18 2.29 -6.43; Cu -1.34 2.31 -6.41; Ru 0.93 2.71 6.34; Ru 6.62 -1.28 2.08; Ru -2.87 -0.93 6.38; Ru 2.18 -2.40 6.36; Cu 4.99 -2.82 -4.34; Ru -1.60 3.44 6.36; Ru -3.51 1.62 6.36; Ru 3.45 1.99 6.33; Ru 4.08 -0.57 6.35; Cu 3.71 -2.09 -6.42; Cu -3.87 2.30 -6.44; Cu 4.96 0.10 -6.41; Cu -5.14 0.10 -6.44; Ru 0.10 -0.25 8.46; Cu -0.10 -1.34 -8.46; Cu 1.15 0.86 -8.48; Cu -1.36 0.86 -8.45; Ru -0.52 2.34 8.47; Ru -2.43 0.56 8.46; Ru 2.00 1.60 8.46; Ru -1.87 -2.03 8.46; Ru 2.61 -0.96 8.48; Cu 2.42 -1.35 -8.49; Ru 0.68 -2.79 8.47; Cu -2.64 -1.34 -8.45; Cu -0.10 3.07 -8.48; Ru -6.03 2.34 6.33; Cu 6.23 -2.07 -6.42; Ru 6.61 -1.30 6.35; Cu 1.18 -3.54 -8.49; Cu 3.67 0.84 -8.48; Cu -1.36 -3.52 -8.48; Cu 2.43 3.04 -8.50; Cu -6.41 2.29 -6.44; Cu -3.89 0.84 -8.48; Cu -2.62 3.04 -8.49; Ru 1.32 4.16 8.46; Ru -3.06 3.09 8.48; Ru 4.50 0.92 8.47; Ru -4.98 1.28 8.46; Cu 4.95 -1.33 -8.49; Ru 5.11 -1.65 8.48; Cu -1.38 -0.59 -10.47; Cu 1.14 -0.57 -10.52; Cu -0.13 1.65 -10.51; Cu -0.21 0.27 10.85; Cu -0.07 -2.79 -10.52; Cu 2.38 1.61 -10.56; Cu -2.66 1.58 -10.53; Cu 1.20 -1.91 10.76; Cu 2.38 0.22 10.73; Cu 1.08 2.40 10.71; Cu -1.26 -2.02 10.85; Cu -1.53 2.34 10.76; Cu -2.72 0.03 10.85; Cu -2.63 -2.78 -10.53; Cu 3.65 -0.60 -10.57; Cu 2.43 -2.79 -10.57; Cu -3.94 -0.63 -10.51; Cu 1.17 3.81 -10.56; Cu 3.66 -2.03 10.70; Cu -3.97 2.29 10.73; Cu -5.17 1.57 -10.56; Cu 5.00 0.04 10.76; Cu -5.20 0.08 10.71; Cu 4.94 -2.76 -10.57; Cu 6.26 -2.05 10.73; Cu -6.38 2.37 10.71"}, "run_times": ["relaxations with the learned potential PET-MAD, which propose the guest's sites, 3 runs (108 to 139 atoms): 116 to 310 s each on 16 vCPUs (AMD EPYC).", "r²SCAN relaxation, 7 runs (108 to 139 atoms): 95 to 661 s each on 8 vCPUs (AMD EPYC).", "r²SCAN single point, with a search for lower electronic states, in the DFT code, 3 runs (108 to 139 atoms): 354 to 867 s each on 16 vCPUs (AMD EPYC).", "PBEsol stresses of the perfect crystal, for its lattice, in the DFT code (1 atoms): 4 s on 16 vCPUs (AMD EPYC).", "PBEsol single point, with a search for lower electronic states, in the DFT code, 2 runs (108 atoms): 319 to 618 s each on 8 vCPUs (AMD EPYC).", "RPBE stresses of the perfect crystal, for its lattice, in the DFT code (1 atoms): 5 s on 16 vCPUs (AMD EPYC).", "RPBE single point, with a search for lower electronic states, in the DFT code, 2 runs (108 atoms): 466 to 627 s each on 8 vCPUs (AMD EPYC).", "r²SCAN relaxation, 7 runs (139 atoms): 273 to 665 s each on 16 vCPUs (AMD EPYC, Intel Xeon).", "r²SCAN single point, with a search for lower electronic states, in the DFT code, 10 runs (139 to 140 atoms): 34 to 55 s each on one H200.", "PBEsol single point, with a search for lower electronic states, in the DFT code, 5 runs (139 to 140 atoms): 25 to 44 s each on one H200.", "PBEsol single point, with a search for lower electronic states, in the DFT code (139 atoms): 26 s on one H100.", "RPBE single point, with a search for lower electronic states, in the DFT code, 6 runs (139 to 140 atoms): 26 to 43 s each on one H200.", "r²SCAN relaxation, 6 runs (139 to 140 atoms): 18 to 30 s each on one H200.", "r²SCAN single point, with a search for lower electronic states, in the DFT code (139 atoms): 81 s on one H100."]}